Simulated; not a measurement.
{"formula": "NbMo5", "space_group": "C2/m", "property": "plasma frequency and Fermi velocity", "method": {"name": "r²SCAN", "program": "The DFT code and BoltzTraP2 26.3.1", "known_error": "In our tests on 28 metals, its plasma frequencies missed the measured ones by 13% in the median and were mostly too high, most of all in the magnets Fe and FeSn, at 1.7 and 2.6 times the measured."}, "notes": ["BoltzTraP2 interpolated the bands from 1598 irreducible k-points. The sums over the Fermi surface are at 300 K, without spin–orbit coupling. The plasma frequency is Drude's, unscreened. All electrons are taken to have one mean free path λ, which isn't calculated. Correlations that make electrons heavier are left out."], "values": {"plasma_frequency_eV": 7.63, "rms_fermi_velocity_1e5_m_per_s": 8.43, "resistivity_times_mean_free_path_1e-16_ohm_m2": 7.5, "lowest_plasma_frequency_eV": 7.42, "highest_plasma_frequency_eV": 7.8, "resistivity_times_mean_free_path_along_best_axis_1e-16_ohm_m2": 7.37, "resistivity_times_mean_free_path_along_worst_axis_1e-16_ohm_m2": 7.61}, "structure": {"cell": {"a": 9.522, "b": 4.492, "c": 5.487, "beta": 125.23}, "sites": [["Nb", "2a", 0, 0, 0], ["Mo", "2c", 0, 0, 0.5], ["Mo", "4i", 0.3315, 0, 0.9995], ["Mo", "4i", 0.3351, 0, 0.503]], "relaxed_in": "r²SCAN", "starting_structure": "a calculated one from the Alexandria database"}, "ground_state": {"method": "r²SCAN", "program": "dft", "energy_above_hull_meV_per_atom": 2, "magnetic_order": "none"}, "notes_on_the_results": {"notes": ["The plasma frequency is 7.80 eV along b, 7.65 at 6° from the normal to the bc plane and 7.42 at 6° from c, with a root mean square of 7.63. On their own k-mesh, these sums have 0.50 states per eV and atom at the Fermi level.", "The resistivity times λ is 7.37 × 10⁻¹⁶ Ω m² along b, 7.52 at 7° from the normal to the bc plane and 7.61 at 7° from c, with a harmonic mean of 7.50."]}, "run_times": {"this_property": ["r²SCAN single point with band energies, 5 runs (6 atoms, 480 k-points): from 7 s (bands at 241 k-points) to 16 s (bands at 1,598 k-points) on 16 vCPUs (AMD EPYC), summing to 52 s.", "BoltzTraP2, band interpolation and Boltzmann transport, 3 runs (6 atoms): from 18 s (5 bands, 241 irreducible k-points) to 24 s (7 bands, 1,598 irreducible k-points) on 4 vCPUs (AMD EPYC), summing to 61 s.", "Together these used 18 vCPU-minutes."]}}